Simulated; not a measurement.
{"formula": "Y6As2Te3Se", "space_group": "C2/m", "property": "Bader charges", "method": {"name": "r²SCAN+rVV10, with Bader's analysis of the density", "program": "our DFT code", "known_error": "In our tests on over 100 crystals, our DFT code's and VASP's mean charges of an element differed by 0.01 e in the median, and by about 0.3 e at most, in perchlorates, where our DFT code's match a calculation with all the electrons."}, "notes": ["A Bader charge is not an oxidation state: in a salt it's usually smaller, and in an alloy it also counts how the atoms share the space.", "Our own script averages the atoms' charges, and gives any maximum of the density on a bond between two like atoms of a non-metal or metalloid to those atoms.", "Electrons between the atoms, as in an electride, count as an atom's unless the density has a maximum there.", "The values leave out spin–orbit coupling."], "values": {"mean_charges_e": {"Y": 1.7, "As": -2.07, "Te": -1.46, "Se": -1.69}, "mean_basin_volumes_Å3": {"Y": 16.5, "As": 33.8, "Te": 40.0, "Se": 32.2}}, "structure": {"cell": {"a": 18.515, "b": 4.178, "c": 8.517, "beta": 104.82}, "sites": [["Y", "4i", 0.1621, 0, 0.6053], ["Y", "4i", 0.1745, 0, 0.0648], ["Y", "4i", 0.4907, 0, 0.2641], ["As", "4i", 0.3332, 0, 0.167], ["Te", "2a", 0, 0, 0], ["Te", "4i", 0.335, 0, 0.6665], ["Se", "2c", 0, 0, 0.5]], "relaxed_in": "r²SCAN+rVV10", "starting_structure": "a calculated one from the Alexandria database"}, "ground_state": {"method": "r²SCAN+rVV10", "program": "our DFT code", "energy_above_hull_meV_per_atom": 17, "magnetic_order": "none"}, "run_times": {"this_property": ["Our DFT code, r²SCAN+rVV10 single point with Bader charges (12 atoms, 288 k-points): 23 s on 16 vCPUs (AMD EPYC)."]}}